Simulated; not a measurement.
{"formula": "YScPd2Al4", "space_group": "Amm2", "property": "optical response and colour of a metal", "method": {"name": "r²SCAN", "program": "dft", "known_error": "In our tests on 21 metals, its reflectance near 633 nm missed the measured one by 4 percentage points in the median, but by 19 to 28 in copper, TiN and AuAl₂, and in an earlier test by 38 in VN."}, "notes": ["The spectrum is that of independent particles, without local fields or spin–orbit coupling. The free electrons' damping isn't calculated, but taken as 0.1 eV. The transitions between bands are smeared by 0.1 eV, and their lifetimes, which would smooth peaks and dips, are left out.", "A reflectance is a flat surface's at normal incidence, and the colour is that of its mirror reflection in daylight. They and ε are means over polarisations. The film is free-standing and has that mean ε, and the sunlight is AM1.5G. The sphere is far smaller than the wavelength, and a value for a range is a mean over photon energy.", "The lowest plasmon is taken as the first energy at which ε₁ rises through zero with an ε₂ under 2, or under 5 if that zero is sharp. The strongest peak of energy loss can lie far higher. Over 8 eV ε₁ often grazes zero, so the plasmon can be many eV wide, and another zero could have counted. Its energy hasn't been tested against measurement."], "structure": {"cell": {"a": 6.828, "b": 4.251, "c": 9.979}, "sites": [["Y", "2a", 0, 0, 0], ["Sc", "2b", 0.5, 0, 0.1446], ["Pd", "2a", 0, 0, 0.2821], ["Pd", "2b", 0.5, 0, 0.865], ["Al", "4c", 0.2033, 0, 0.711], ["Al", "4c", 0.3061, 0, 0.4294]], "relaxed_in": "r²SCAN", "starting_structure": "a calculated one from the Open Quantum Materials Database"}, "values": {"unscreened_plasma_energy_of_free_electrons_eV": 3.83, "least_unscreened_plasma_energy_over_polarisations_eV": 2.93, "polarisation_of_plasmon_and_onset": "along b", "lowest_plasmon_eV": 15.05, "interband_onset_eV": null, "reflectance_percent": {"450 nm": 49, "550 nm": 55, "633 nm": 56, "650 nm": 57}, "permittivity_at_633_nm": {"ε1": -2.7, "ε2": 19}, "interband_ε2": {"0.5 eV": 42, "0.75 eV": 29, "1 eV": 27, "1.25 eV": 30, "1.5 eV": 26, "2 eV": 18, "3 eV": 10, "5 eV": 9.8}, "plasmonic_quality_−ε1/ε2_at_633_nm": 0.15, "colour_CIELAB": {"L*": 79, "a*": -1, "b*": 4, "C*": 5}, "sunlight_absorbed_by_an_opaque_piece_percent": 43, "daylight_through_a_10_nm_film_percent": 25, "width_of_hyperbolic_range_eV": 0.0, "absorption_of_a_small_sphere_in_water_um2_per_um3": {"400 to 700 nm": 19, "700 to 1350 nm": 5.3}, "mean_interband_ε2_from_800_to_2500_nm": 30}, "ground_state": {"method": "r²SCAN", "program": "dft", "energy_above_hull_meV_per_atom": 10, "magnetic_order": "none"}, "notes_on_the_results": {"notes": ["The free electrons' plasma energy is 3.83 eV (2.9 along a, 4.5 along b and 3.8 along c). The plasmon is given for light polarised along b, where the crystal conducts best. That polarisation's ε₁ first rises through zero at 1.27 eV, but with an ε₂ of 20 that is too damped to count as a plasmon. The lowest zero that is sharp, or has little loss, is the plasmon at 15.05 eV.", "For light polarised along b, the ε₂ of the transitions between bands is already over 1 at 0.3 eV, the lowest energy that is looked at, so no onset is given. A clear window, in which it stays under 1 just above the plasmon, is looked for only where the plasmon lies under 5 eV.", "At 633 nm, by axis, ε is 0.13 + 18i along a, −5.7 + 17i along b and −2.6 + 21i along c. Depending on the polarisation, it reflects 52% along a, 59% along b and 57% along c, a contrast of 7 points.", "The absorption of a small sphere of it in water has no strong, clear peak between 0.5 and 5 eV, but rises to 51 μm² per μm³ by 5 eV. The sphere's plasmon needs ε₁ near −3.5 and a small ε₂.", "From 2.61 eV to 4.27 eV, ε₁ is negative for one polarisation and positive for another, and that is the widest of several such stretches. But to count as hyperbolic it has to be larger in size than ε₂ in both, and no such range is 0.05 eV wide. Within that stretch it comes nearest at 3.17 eV, where ε is −2.9 + 13i along a, 3.0 + 8.9i along b and −2.1 + 6.3i along c."]}, "run_times": {"this_property": ["r²SCAN single point with independent-particle optics (8 atoms, 480 k-points, 240-point k-mesh for the optics, 99 bands, k·p interpolation between the k-points): 1.8 min on 4 vCPUs (AMD EPYC)."]}}